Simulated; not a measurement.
{"formula": "LiH4IO6·H2O", "space_group": "P-1", "property": "electric field gradients and quadrupole couplings", "method": {"name": "r²SCAN+rVV10", "program": "dft", "known_error": "In our tests on 74 crystals, 83 quadrupole couplings of various elements lay typically 10% from the measured ones, and within 25% four times in five, though small ones can be far off."}, "notes": ["The gradients are for atoms at rest. Vzz is the tensor's principal value of largest size. A coupling is the size of eQVzz/h, for the isotope's tabulated quadrupole moment Q (Stone, IAEA, INDC(NDS)-0833, 2021). A site's number counts its element's sites in the structure's order.", "Spin–orbit coupling is left out, which can move the gradients at and beside I. In our tests it moved some heavy elements' by next to nothing, and Bi's in Bi₂Se₃ by over half.", "Our tests had no ²H. Where water or a CH₃, NH₃ or NH₄ group turns, a measured coupling is an average, and can be far smaller.", "The remaining notes are on the crystal's structure and ground state.", "The gap in r²SCAN+rVV10 is typically 20 to 30% too narrow, by our tests."], "caution": "Some of these results are doubtful; see the notes after them.", "values": {"sites": {"Li": {"Vzz_1e21_V_per_m2": 0.121, "asymmetry": 0.44, "isotope": "7Li", "quadrupole_coupling_size_MHz": 0.117, "highest_NQR_line_MHz": 0.06}, "H1": {"Vzz_1e21_V_per_m2": 2.82, "asymmetry": 0.16, "isotope": "2H", "quadrupole_coupling_size_MHz": 0.195, "highest_NQR_line_MHz": 0.154}, "H2": {"Vzz_1e21_V_per_m2": 3.99, "asymmetry": 0.1, "isotope": "2H", "quadrupole_coupling_size_MHz": 0.276, "highest_NQR_line_MHz": 0.214}, "H3": {"Vzz_1e21_V_per_m2": 3.42, "asymmetry": 0.13, "isotope": "2H", "quadrupole_coupling_size_MHz": 0.236, "highest_NQR_line_MHz": 0.185}, "H4": {"Vzz_1e21_V_per_m2": 3.25, "asymmetry": 0.14, "isotope": "2H", "quadrupole_coupling_size_MHz": 0.225, "highest_NQR_line_MHz": 0.176}, "H5": {"Vzz_1e21_V_per_m2": 3.15, "asymmetry": 0.13, "isotope": "2H", "quadrupole_coupling_size_MHz": 0.218, "highest_NQR_line_MHz": 0.17}, "H6": {"Vzz_1e21_V_per_m2": 2.62, "asymmetry": 0.16, "isotope": "2H", "quadrupole_coupling_size_MHz": 0.181, "highest_NQR_line_MHz": 0.143}, "I": {"Vzz_1e21_V_per_m2": -22.3, "asymmetry": 0.12, "Vzz_axis": "towards a neighbouring O", "isotope": "127I", "quadrupole_coupling_size_MHz": 370, "highest_NQR_line_MHz": 111}, "O1": {"Vzz_1e21_V_per_m2": -13.3, "asymmetry": 0.83, "isotope": "17O", "quadrupole_coupling_size_MHz": 8.23, "highest_NQR_line_MHz": 2.24}, "O2": {"Vzz_1e21_V_per_m2": -13.7, "asymmetry": 0.85, "isotope": "17O", "quadrupole_coupling_size_MHz": 8.49, "highest_NQR_line_MHz": 2.3}, "O3": {"Vzz_1e21_V_per_m2": -13.6, "asymmetry": 0.87, "isotope": "17O", "quadrupole_coupling_size_MHz": 8.43, "highest_NQR_line_MHz": 2.28}, "O4": {"Vzz_1e21_V_per_m2": -13.1, "asymmetry": 0.96, "isotope": "17O", "quadrupole_coupling_size_MHz": 8.13, "highest_NQR_line_MHz": 2.17}, "O5": {"Vzz_1e21_V_per_m2": 18.1, "asymmetry": 0.05, "isotope": "17O", "quadrupole_coupling_size_MHz": 11.2, "highest_NQR_line_MHz": 3.36}, "O6": {"Vzz_1e21_V_per_m2": 17.1, "asymmetry": 0.21, "isotope": "17O", "quadrupole_coupling_size_MHz": 10.6, "highest_NQR_line_MHz": 3.15}, "O7": {"Vzz_1e21_V_per_m2": -13.9, "asymmetry": 0.84, "isotope": "17O", "quadrupole_coupling_size_MHz": 8.61, "highest_NQR_line_MHz": 2.34}}}, "structure": {"cell": {"a": 5.538, "b": 5.683, "c": 9.536, "alpha": 101.06, "beta": 95.65, "gamma": 114.56}, "sites": [["Li", "2i", 0.2512, 0.2321, 0.0107], ["H", "2i", 0.139, 0.9168, 0.4171], ["H", "2i", 0.1777, 0.8604, 0.1464], ["H", "2i", 0.2164, 0.7633, -0.0109], ["H", "2i", 0.2014, 0.5445, 0.2832], ["H", "2i", 0.3136, 0.9514, 0.7348], ["H", "2i", 0.4466, 0.704, 0.5609], ["I", "2i", 0.3314, 0.3879, 0.7143], ["O", "2i", 0.0611, 0.7693, 0.3251], ["O", "2i", 0.1484, 0.8754, 0.0473], ["O", "2i", 0.2786, 0.428, 0.2372], ["O", "2i", 0.3229, 0.1099, 0.8043], ["O", "2i", 0.3356, 0.5634, 0.8934], ["O", "2i", 0.335, 0.1959, 0.5393], ["O", "2i", 0.3259, 0.6719, 0.6344]], "relaxed_in": "r²SCAN+rVV10", "starting_structure": "a measured one from the Crystallography Open Database"}, "ground_state": {"method": "r²SCAN+rVV10", "program": "dft", "energy_above_hull_meV_per_atom": 20, "magnetic_order": "none"}, "notes_on_the_results": {"notes": ["By Löwdin's projections, I's p orbital along the axis of Vzz holds 0.79 electrons, and the two across it 0.84 each on average. These counts move charge from anions to cations, so they compare only between sites with like neighbours, and to about 0.03 electron. In our tests an imbalance of under 0.2 electron followed the gradient poorly.", "Where the asymmetry is near 1, Vzz's sign and axis say little."]}, "run_times": {"this_property": ["r²SCAN+rVV10 single point with electric field gradients (30 atoms, 168 k-points): 17 s on 16 vCPUs (AMD EPYC).", "r²SCAN+rVV10 single point (30 atoms, 168 k-points): 21 s on 16 vCPUs (AMD EPYC).", "Together these used 10 vCPU-minutes."]}}